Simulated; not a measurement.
{"formula": "MgInGaS4", "space_group": "Imma", "property": "effective masses", "method": {"name": "r²SCAN without spin–orbit coupling or phonons, as the bare bands' conductivity masses, averaged over each edge's carriers at 300 K", "program": "The DFT code and BoltzTraP2 26.3.1", "known_error": "In our tests against HSE06 with spin–orbit coupling, r²SCAN's mean masses were 8% off for the electrons of 12 semiconductors and 13% off for the holes of nine, which were mostly too light."}, "notes": ["A carrier's mass is the harmonic mean over directions.", "The distance to the next band is the least at one k-point, among the states within 0.1 eV of the edge.", "Coordinates of k are in the reciprocal axes of the conventional cell.", "The remaining notes are on the crystal's structure and ground state.", "The gap in r²SCAN is typically 20 to 30% too narrow, by our tests."], "caution": "Some of these results are doubtful; see the notes after them.", "values": {"electron_mass_mₑ": 0.18, "electron_masses_by_direction_mₑ": {"along a": 0.15, "along c": 0.18, "along b": 0.21}, "electron_density_of_states_mass_mₑ": 0.17, "effective_density_of_conduction_states_at_300_K_per_cm3": 1.8e+18, "conduction_bottom_at": "Γ", "distance_to_the_next_conduction_band_eV": 0.32, "hole_mass_mₑ": 1.1, "hole_masses_by_direction_mₑ": {"along a": 0.7, "along c": 1.3, "along b": 2.4}, "hole_density_of_states_mass_mₑ": 4.2, "effective_density_of_valence_states_at_300_K_per_cm3": 2.2e+20, "valence_top_at": "near k = (0, 0.33, 0)", "distance_to_the_next_valence_band_eV": 0.0}, "structure": {"cell": {"a": 7.375, "b": 7.459, "c": 10.457}, "sites": [["Mg", "4c", 0.25, 0.25, 0.25], ["In", "4a", 0, 0, 0], ["Ga", "4e", 0, 0.25, 0.6342], ["S", "8h", 0, 0.0101, 0.2484], ["S", "8i", 0.2492, 0.25, 0.0039]], "relaxed_in": "r²SCAN", "starting_structure": "a calculated one from the Alexandria database"}, "ground_state": {"method": "r²SCAN", "program": "dft", "energy_above_hull_meV_per_atom": 36, "magnetic_order": "none"}, "notes_on_the_results": {"notes": ["HSE06 puts the valence top at Γ, so the holes' masses may differ from these."]}, "run_times": {"this_property": ["r²SCAN single point with band energies, 2 runs (14 atoms, 3×3×3 k-mesh): 6 s (bands at 1 k-point) and 11 s (bands at 38 k-points) on 4 vCPUs (AMD EPYC).", "r²SCAN single point with band energies, 5 runs (14 atoms, 3×3×3 k-mesh): from 12 s (bands at 261 k-points) to 18 s (bands at 320 k-points) on 16 vCPUs (AMD EPYC), summing to 71 s.", "BoltzTraP2, band interpolation and Boltzmann transport (14 atoms, 11 bands, 762 irreducible k-points): 25 s on 4 vCPUs (AMD EPYC).", "Together these used 22 vCPU-minutes."]}}